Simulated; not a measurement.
{"formula": "Nb3V2Rh", "space_group": "Cmmm", "property": "Bader charges", "method": {"name": "r²SCAN, with Bader's analysis of the density", "program": "our DFT code", "known_error": "In our tests on over 100 crystals, our DFT code's and VASP's mean charges of an element differed by 0.01 e in the median, and by about 0.3 e at most, in perchlorates, where our DFT code's match a calculation with all the electrons."}, "notes": ["Sites are numbered by element in the order of the structure's list, and are given only where an element's atoms differ by 0.05 e or more.", "A Bader charge is not an oxidation state: in a salt it's usually smaller, and in an alloy it also counts how the atoms share the space.", "Our own script averages the atoms' charges, and gives any maximum of the density on a bond between two like atoms of a non-metal or metalloid to those atoms.", "Electrons between the atoms, as in an electride, count as an atom's unless the density has a maximum there."], "values": {"mean_charges_e": {"Nb": 0.31, "V": 0.25, "Rh": -1.44}, "charges_of_unlike_sites_e": {"Nb1": 0.28, "Nb2": 0.33, "V1": 0.23, "V2": 0.3, "V3": 0.24}, "mean_basin_volumes_Å3": {"Nb": 16.4, "V": 12.7, "Rh": 19.6}}, "structure": {"cell": {"a": 4.452, "b": 13.36, "c": 6.325}, "sites": [["Nb", "4k", 0, 0, 0.2477], ["Nb", "8n", 0, 0.3346, 0.2439], ["V", "2b", 0.5, 0, 0], ["V", "2c", 0.5, 0, 0.5], ["V", "4i", 0, 0.1689, 0], ["Rh", "4j", 0, 0.1663, 0.5]], "relaxed_in": "r²SCAN", "starting_structure": "a calculated one from the Alexandria database"}, "ground_state": {"method": "r²SCAN", "program": "our DFT code", "energy_above_hull_meV_per_atom": 53, "magnetic_order": "none"}, "run_times": {"this_property": ["Our DFT code, r²SCAN single point with Bader charges (12 atoms, 480 k-points): 15 s on 16 vCPUs (Intel Xeon)."]}}